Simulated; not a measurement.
{"material": "amorphous SiO₂/largely crystalline HfO₂ with an oxide layer of 75% Mo and 25% Pb", "family": "dipole layers between amorphous silica and largely crystalline hafnia", "design": {"dopant": "Mo", "codopant": "Pb", "share": 25}, "added_cations_1e14_per_cm2": {"Mo": 5.44, "Pb": 1.81}, "method": "Learned potentials made this structure. NEP89 quenched the two films, and PET-MAD relaxed them, and then, with every mass set to 25 u, melted the middle of the stack at 5000 K, held it at 3200 K for 4.5 ps, cooled it to 1400 K in 9 ps and then to 100 K, and relaxed it. r²SCAN at 500 eV (PAW, Γ point, dipole correction) then relaxed it for up to 12 steps, towards 0.12 eV/Å. Atoms tagged 0 stayed where the potentials put them, and those tagged 2 moved as one body. The undoped stacks' and crystalline oxides' values were calculated beforehand in the DFT code, with the same PAW files. A threshold shift is the vacuum step of a blank, which is the same stack with a layer of HfO₂, less this stack's.", "check_against_measurements": "This method missed its check: for six elements, differences between mean shifts were 0.32 V off, where 0.25 was allowed and predicting no change gives 0.44. That supports a large change's direction, and not its size. The other quantities are unchecked. No measured shift was compared for Mo. No measured shift was compared for Pb.", "limits": "There is no silicon channel, gate metal or fixed charge, and the layer was put at the interface by hand. The potentials have no explicit long-range electrostatics. PET-MAD's energies favour large dipoles more than r²SCAN's do, so it probably exaggerates differences between layers. The slab's free faces can set its gap. The melt's height is fixed by an assumed volume for each oxide, which the added thickness mostly repeats.", "note": "This is one small glass. Its step scatters from glass to glass by 0.6 to 1.2 V, depending on the layer, so only the mean of many is a prediction. A state's shares are as the DFT code divides it among the atoms, and another division would give other shares.", "zero_of_the_shifts": "The blank only adds HfO₂ to HfO₂, which should shift nothing, yet its vacuum step lies 0.26 ± 0.05 V from that of the stack with no layer, for an unknown cause. So the zero of these shifts is unsure by about that much, and those from the blank were mostly more negative than the measured ones.", "threshold_shift_of_all_cells_V": {"mean": -0.467, "standard_error": 0.072, "cells": 124, "mean_from_the_stack_with_no_layer": -0.209}, "r2SCAN": {"vacuum_step_hafnia_less_silica_eV": -0.722, "slab_gap_eV": 1.761, "highest_filled_state_shares": {"Si": 0.0, "O": 0.96, "Hf": 0.04, "Pb": 0.0, "Mo": 0.0}, "lowest_empty_state_shares": {"Si": 0.03, "O": 0.35, "Hf": 0.0, "Pb": 0.0, "Mo": 0.62}, "threshold_shift_V": -0.883, "largest_force_left_eV_per_angstrom": 0.296, "dopants": {"Mo": {"effective_coordination_number": 4.12, "oxygen_bond_angstrom": 1.792, "share_of_its_oxygens_on_Si": 0.22, "share_of_its_oxygens_on_Hf": 0.52}, "Pb": {"effective_coordination_number": 3.43, "oxygen_bond_angstrom": 2.395, "share_of_its_oxygens_on_Si": 0.25, "share_of_its_oxygens_on_Hf": 0.25}}, "Si_O_Si_bridges": 44, "oxygens_on_one_Si": 8, "O_O_bonds": 0}, "structure_from_the_learned_potentials": {"cell_angstrom": [10.5, 10.5, 31.0], "elements": "Si Si O O Si O O Si O Si Si Si O O O O Si Si O O O O Si O O O O O Si O Si O O O O O Si O Si O Si O O O O O O O O O Si O Si Si Si Si O Si O O O O O Si Si O O O O O O Si O Hf O Hf O O O O O O O O O Hf O Hf Hf O O O O O O Hf Hf O Hf Hf O O O O O O Hf Hf O Hf Hf Hf O O Hf O Hf O O Hf O Hf O O Hf Hf O Hf O O O O O O Hf O O O O Hf O Hf O O O O O O Pb Pb O Mo O O O O O O O O O Mo O Mo Mo O O O O O Mo Mo", "tags": "0110000100011010001011010101101001010110101110000001011100011110110101012221211111212112122112121111211222211121222122222222121122211122112211111111111111111111111111111111", "positions_angstrom": [[4.136, 7.156, 6.56], [7.058, 10.06, 12.113], [7.699, 3.073, 11.413], [8.192, 3.64, 8.878], [0.783, 10.255, 6.212], [3.46, 0.611, 9.244], [5.888, 6.121, 8.779], [6.048, 7.301, 11.719], [10.328, 5.417, 8.157], [1.398, 2.364, 6.706], [1.23, 7.497, 6.131], [7.177, 5.71, 14.055], [7.387, 7.182, 10.81], [1.045, 3.868, 6.282], [2.644, 2.656, 10.408], [9.166, 0.664, 9.077], [3.33, 0.616, 7.637], [4.938, 7.411, 9.175], [6.149, 6.158, 12.871], [4.761, 0.127, 7.097], [8.428, 0.482, 18.187], [10.268, 2.201, 20.074], [5.347, 4.935, 7.756], [3.088, 0.381, 11.898], [4.253, 4.158, 8.666], [5.822, 1.38, 15.933], [7.31, 9.97, 7.313], [1.264, 6.455, 10.14], [8.786, 7.989, 10.925], [4.71, 5.647, 6.441], [8.781, 3.633, 10.363], [0.608, 2.029, 8.086], [0.932, 1.259, 5.576], [1.045, 0.574, 10.283], [3.703, 7.352, 8.119], [3.182, 5.0, 11.07], [5.804, 9.42, 7.381], [5.155, 3.162, 10.83], [9.689, 5.68, 12.296], [8.168, 1.87, 6.932], [10.49, 1.485, 9.478], [9.794, 10.191, 6.808], [6.403, 0.786, 11.25], [6.084, 8.796, 12.294], [2.5, 7.178, 12.464], [0.265, 6.257, 5.688], [1.03, 7.616, 7.76], [5.348, 8.243, 6.313], [2.071, 10.156, 7.23], [5.714, 8.797, 8.885], [7.937, 3.423, 7.305], [10.098, 2.713, 10.438], [8.584, 0.428, 7.555], [2.581, 1.039, 10.521], [3.796, 3.783, 10.202], [1.971, 5.986, 11.534], [6.418, 3.913, 7.128], [10.377, 4.962, 6.595], [2.784, 7.264, 5.703], [4.738, 7.234, 10.764], [8.43, 9.517, 11.409], [9.176, 5.101, 10.877], [5.933, 2.476, 13.227], [0.256, 6.779, 8.926], [3.104, 0.129, 13.515], [9.636, 7.317, 12.164], [2.973, 2.084, 7.007], [9.582, 7.759, 9.532], [0.846, 8.879, 5.361], [0.749, 5.265, 12.446], [8.918, 4.305, 6.35], [6.283, 2.373, 11.627], [3.596, 0.439, 25.575], [10.216, 7.436, 24.112], [6.082, 2.187, 23.812], [8.495, 5.728, 21.535], [6.08, 5.686, 23.819], [4.75, 7.534, 21.88], [8.97, 8.689, 16.733], [7.452, 3.935, 21.733], [4.738, 3.906, 21.933], [7.089, 0.167, 13.653], [0.831, 9.185, 23.819], [2.234, 3.752, 21.379], [0.829, 5.687, 23.825], [0.696, 7.413, 20.571], [1.901, 5.85, 20.021], [2.303, 2.188, 25.204], [3.476, 2.058, 21.376], [8.845, 3.936, 25.58], [8.806, 2.192, 23.616], [7.344, 2.402, 19.779], [7.588, 0.567, 21.285], [3.559, 2.194, 23.62], [4.652, 0.39, 21.88], [10.216, 3.937, 24.108], [3.751, 1.746, 17.985], [7.03, 9.268, 19.884], [0.655, 4.164, 20.177], [8.719, 2.295, 21.488], [6.081, 9.186, 23.816], [4.511, 2.74, 19.642], [9.976, 4.01, 21.94], [3.557, 9.185, 23.623], [3.594, 3.936, 25.578], [8.803, 5.686, 23.623], [2.302, 5.685, 25.208], [3.431, 9.186, 21.541], [1.103, 10.042, 18.102], [8.512, 9.224, 21.527], [2.302, 9.185, 25.207], [0.732, 0.356, 20.282], [8.845, 0.439, 25.57], [8.843, 7.436, 25.582], [7.551, 9.185, 25.204], [9.89, 7.425, 22.067], [10.219, 0.437, 24.103], [6.404, 3.935, 25.629], [3.554, 5.686, 23.622], [7.553, 2.188, 25.2], [3.594, 7.436, 25.576], [4.969, 0.437, 24.105], [6.406, 0.438, 25.629], [1.154, 3.935, 25.635], [3.33, 5.655, 21.473], [7.551, 5.685, 25.206], [7.174, 5.733, 19.985], [6.009, 4.06, 20.226], [1.156, 0.438, 25.63], [1.153, 7.439, 25.639], [6.403, 7.437, 25.632], [1.934, 9.033, 20.069], [2.114, 0.427, 21.751], [9.946, 9.126, 20.131], [4.965, 3.936, 24.104], [8.805, 9.183, 23.621], [4.69, 5.726, 20.005], [8.939, 5.97, 17.244], [0.831, 2.188, 23.816], [4.966, 7.434, 24.106], [3.654, 10.292, 17.235], [5.975, 7.397, 20.086], [7.397, 7.517, 21.641], [4.227, 8.726, 19.523], [4.071, 3.35, 16.706], [6.636, 7.475, 18.004], [9.949, 0.45, 21.98], [6.493, 4.539, 14.978], [1.556, 7.627, 14.329], [10.236, 0.182, 16.358], [5.593, 0.734, 18.471], [5.486, 1.028, 14.317], [1.494, 4.507, 15.38], [1.997, 1.883, 16.763], [0.875, 4.066, 18.18], [1.851, 9.863, 14.113], [2.486, 1.37, 19.508], [2.191, 7.43, 21.94], [4.555, 9.913, 13.985], [3.642, 1.575, 14.153], [7.341, 6.981, 15.066], [0.954, 3.357, 16.526], [9.907, 5.814, 20.08], [2.764, 9.127, 18.242], [5.373, 4.556, 16.508], [9.914, 2.658, 16.076], [8.648, 5.268, 13.486], [4.632, 6.067, 16.518], [6.262, 4.317, 17.984], [2.49, 7.722, 17.344], [7.115, 0.564, 19.301], [7.954, 7.276, 16.821]]}, "structure_after_r2SCAN": {"cell_angstrom": [10.5, 10.5, 31.0], "elements": "Si Si O O Si O O Si O Si Si Si O O O O Si Si O O O O Si O O O O O Si O Si O O O O O Si O Si O Si O O O O O O O O O Si O Si Si Si Si O Si O O O O O Si Si O O O O O O Si O Hf O Hf O O O O O O O O O Hf O Hf Hf O O O O O O Hf Hf O Hf Hf O O O O O O Hf Hf O Hf Hf Hf O O Hf O Hf O O Hf O Hf O O Hf Hf O Hf O O O O O O Hf O O O O Hf O Hf O O O O O O Pb Pb O Mo O O O O O O O O O Mo O Mo Mo O O O O O Mo Mo", "tags": "0110000100011010001011010101101001010110101110000001011100011110110101012221211111212112122112121111211222211121222122222222121122211122112211111111111111111111111111111111", "positions_angstrom": [[4.136, 7.156, 6.56], [7.1, 10.204, 12.101], [7.775, 3.261, 11.417], [8.192, 3.64, 8.878], [0.783, 10.255, 6.212], [3.46, 0.611, 9.244], [5.888, 6.121, 8.779], [6.064, 7.47, 11.696], [10.328, 5.417, 8.157], [1.398, 2.364, 6.706], [1.23, 7.497, 6.131], [7.346, 5.962, 13.986], [7.401, 7.318, 10.79], [1.045, 3.868, 6.282], [2.705, 2.655, 10.457], [9.166, 0.664, 9.077], [3.33, 0.616, 7.637], [4.938, 7.411, 9.175], [6.213, 6.408, 12.905], [4.761, 0.127, 7.097], [9.063, 0.738, 18.072], [10.98, 2.548, 19.834], [5.347, 4.935, 7.756], [3.09, 0.355, 11.905], [4.253, 4.158, 8.666], [5.835, 1.884, 15.861], [7.31, 9.97, 7.313], [1.286, 6.51, 10.139], [8.821, 8.088, 10.898], [4.71, 5.647, 6.441], [8.854, 3.722, 10.328], [0.608, 2.029, 8.086], [0.932, 1.259, 5.576], [1.055, 0.601, 10.293], [3.703, 7.352, 8.119], [3.198, 5.047, 11.035], [5.804, 9.42, 7.381], [5.213, 3.276, 10.814], [9.769, 5.776, 12.214], [8.168, 1.87, 6.932], [10.492, 1.49, 9.479], [9.794, 10.191, 6.808], [6.509, 0.958, 11.23], [6.044, 9.0, 12.186], [2.563, 7.212, 12.488], [0.265, 6.257, 5.688], [1.03, 7.616, 7.76], [5.348, 8.243, 6.313], [2.071, 10.156, 7.23], [5.714, 8.797, 8.885], [7.937, 3.423, 7.305], [10.124, 2.744, 10.416], [8.584, 0.428, 7.555], [2.601, 1.038, 10.535], [3.814, 3.814, 10.21], [2.021, 6.057, 11.532], [6.418, 3.913, 7.128], [10.377, 4.962, 6.595], [2.784, 7.264, 5.703], [4.751, 7.281, 10.766], [8.471, 9.612, 11.427], [9.301, 5.198, 10.768], [6.055, 2.677, 13.196], [0.256, 6.779, 8.926], [3.194, 0.295, 13.535], [9.693, 7.404, 12.097], [2.973, 2.084, 7.007], [9.593, 7.806, 9.494], [0.846, 8.879, 5.361], [0.805, 5.332, 12.441], [8.918, 4.305, 6.35], [6.372, 2.542, 11.598], [4.323, 0.786, 25.353], [10.943, 7.784, 23.889], [6.809, 2.534, 23.589], [9.233, 6.054, 21.315], [6.807, 6.033, 23.596], [5.478, 7.873, 21.656], [9.733, 9.055, 16.123], [8.185, 4.267, 21.552], [5.445, 4.261, 21.736], [7.131, 0.326, 13.635], [1.558, 9.532, 23.597], [2.95, 4.089, 21.134], [1.556, 6.034, 23.603], [1.414, 7.748, 20.343], [2.623, 6.182, 19.79], [3.03, 2.535, 24.981], [4.168, 2.381, 21.174], [9.572, 4.283, 25.358], [9.533, 2.539, 23.394], [8.055, 2.73, 19.594], [8.299, 0.916, 21.131], [4.286, 2.541, 23.397], [5.366, 0.724, 21.648], [10.943, 4.284, 23.886], [4.461, 2.072, 17.808], [7.658, 9.614, 19.797], [1.376, 4.497, 19.928], [9.45, 2.626, 21.268], [6.808, 9.533, 23.594], [5.246, 3.024, 19.492], [10.713, 4.356, 21.705], [4.284, 9.532, 23.401], [4.321, 4.283, 25.356], [9.53, 6.033, 23.401], [3.029, 6.032, 24.986], [4.152, 9.52, 21.316], [1.779, 10.342, 17.887], [9.217, 9.56, 21.32], [3.029, 9.532, 24.984], [1.421, 0.689, 20.035], [9.572, 0.786, 25.348], [9.57, 7.784, 25.359], [8.278, 9.532, 24.982], [10.62, 7.756, 21.842], [10.946, 0.784, 23.881], [7.131, 4.282, 25.407], [4.28, 6.033, 23.399], [8.28, 2.535, 24.978], [4.32, 7.783, 25.354], [5.696, 0.784, 23.883], [7.133, 0.786, 25.407], [1.88, 4.282, 25.413], [4.045, 5.99, 21.248], [8.278, 6.032, 24.984], [7.891, 6.045, 19.777], [6.728, 4.368, 20.074], [1.883, 0.785, 25.407], [1.88, 7.786, 25.417], [7.13, 7.784, 25.41], [2.634, 9.387, 19.855], [2.822, 0.76, 21.513], [10.637, 9.448, 19.913], [5.692, 4.283, 23.882], [9.532, 9.53, 23.399], [5.411, 6.045, 19.795], [9.723, 6.379, 16.799], [1.558, 2.536, 23.594], [5.693, 7.782, 23.883], [4.283, 10.585, 17.028], [6.717, 7.714, 19.886], [8.13, 7.822, 21.437], [4.903, 8.99, 19.278], [4.39, 3.996, 16.961], [7.584, 7.918, 17.829], [10.674, 0.793, 21.749], [6.662, 4.832, 14.937], [1.862, 7.41, 14.543], [11.143, 0.598, 16.034], [6.25, 1.034, 18.28], [5.576, 1.274, 14.282], [2.55, 5.176, 15.218], [2.722, 2.228, 16.467], [1.582, 4.41, 17.901], [1.975, 10.13, 14.294], [3.162, 1.711, 19.275], [2.91, 7.771, 21.704], [4.64, 10.139, 14.048], [3.762, 1.802, 13.944], [7.739, 7.26, 14.884], [1.911, 3.86, 16.233], [10.63, 6.142, 19.838], [3.437, 9.403, 18.023], [5.812, 5.03, 16.598], [10.917, 3.389, 15.544], [8.706, 5.343, 13.355], [5.354, 6.643, 16.741], [6.929, 4.582, 17.849], [3.075, 8.027, 17.09], [7.762, 0.895, 19.161], [8.699, 7.689, 16.466]]}, "run_times": ["melt and quench of 2 cells with the learned potential PET-MAD, 64 runs (172 atoms): 2,298 to 9,386 s each on 4 vCPUs (AMD EPYC, Intel Xeon).", "r²SCAN relaxation, 128 runs (172 atoms): 112 to 1,208 s each on 16 vCPUs (AMD EPYC, Intel Xeon).", "HSE06 single point, 4 runs (172 atoms): 526 to 946 s each on 16 vCPUs (AMD EPYC, Intel Xeon)."]}